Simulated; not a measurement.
{"formula": "YPd2B", "space_group": "P6_222", "property": "relaxed structure and formation energy", "method": {"name": "r²SCAN", "program": "dft", "known_error": "On alloys and other crystals with few anions or none in our tests, it missed measured formation enthalpies by 0.05 eV per atom and volumes by 1.5% on average. Its competing phases and elements may have used any of our builds. Put on one zero, their energies agreed within 0.13 meV per atom in nine of ten, but about one magnetic run in fifty ended in another state."}, "notes": ["A learned potential took the relaxation's first steps, and DFT finished it. No distortion of lower symmetry was looked for, except any that an order of spins or orbitals brings, so the crystal may be unstable against one.", "The hull is built from a list of measured and predicted phases of these elements, in the same method. Most of those were relaxed by a learned potential and then loosely by DFT, which in a few left the potential's cell as it was.", "In our tests the cohesive energies of 22 transition metals missed by 0.4 eV per atom on average, and a compound carries its elements' errors in proportion.", "The states at the Fermi level are averaged over about 0.1 eV.", "Our list of phases has no other structure of this formula, so none was compared."], "structure": {"cell": {"a": 5.292, "c": 8.002}, "sites": [["Y", "3c", 0.5, 0, 0], ["Pd", "6i", 0.152, 0.304, 0], ["B", "3d", 0.5, 0, 0.5]], "relaxed_in": "r²SCAN", "before_relaxation": {"source": "a calculated one from the Alexandria database", "space_group": "P6_222", "cell": {"a": 5.327, "c": 8.044}, "sites": [["Y", "3c", 0.5, 0, 0], ["Pd", "6i", 0.1523, 0.3046, 0], ["B", "3d", 0.5, 0, 0.5]]}}, "values": {"formation_energy_eV_per_atom": -0.754, "energy_above_hull_meV_per_atom": 66, "cohesive_energy_eV_per_atom": 5.38, "band_gap_eV": 0.0, "states_at_fermi_level_per_eV_per_atom": 0.21, "unenhanced_sommerfeld_coefficient_mJ_per_K2_per_mol_of_atoms": 0.5, "density_g_per_cm3": 8.02, "volume_Å3_per_atom": 16.17, "magnetic_order": "none", "dimensions_of_bonding": 3, "is_polar": false, "nearest_neighbours_Å": {"Pd–B": 2.08, "Y–B": 2.96}, "neighbours": {"Y": "4 B at 2.96 Å and 10 Pd (4 at 2.99, 4 at 3.11 and 2 at 3.19 Å)", "Pd": "2 B at 2.08 Å (129° apart), 5 Pd (1 at 2.79, 2 at 3.01 and 2 at 3.20 Å) and 5 Y (2 at 2.99, 2 at 3.11 and 1 at 3.19 Å)", "B": "4 Pd at 2.08 Å and 4 Y at 2.96 Å [BPd₄Y₄ triangular dodecahedron]"}, "shortest_distances_of_other_pairs_Å": {"Y–Y": 3.76}, "lowest_mixture_of_other_formulas": [{"formula": "Y2Pd6B", "space_group": "R-3m", "share_of_atoms": 0.547, "formation_energy_eV_per_atom": -0.847, "structure_is_from": "Alexandria"}, {"formula": "YB4", "space_group": "P4/mbm", "share_of_atoms": 0.236, "formation_energy_eV_per_atom": -0.66, "structure_is_from": "the Materials Project"}, {"formula": "Y3Pd5", "space_group": "Cmcm", "share_of_atoms": 0.216, "formation_energy_eV_per_atom": -0.93, "structure_is_from": "Alexandria"}], "energy_above_that_mixture_meV_per_atom": 66}, "notes_on_the_results": {"notes": ["The formation energy is relative to hcp Y (ferromagnetic in r²SCAN, unlike the real metal; the moments lower that metal by about 40 meV per Y atom), fcc Pd (ferromagnetic in r²SCAN, unlike the real metal; the moments lower that metal by about 10 meV per Pd atom) and α-rhombohedral B.", "The relaxed crystal is itself among the listed phases, one built by analogy with a form of YPt₂B.", "No lower state came from starting with parallel spins.", "It has no gap, as the valence and conduction bands overlap, by at least 0.36 eV."]}, "run_times": {"relaxation_and_ground_state": ["The learned potential PET-MAD, first guess at the structure, which DFT may not use (12 atoms): 12 s on 4 vCPUs (AMD EPYC).", "r²SCAN single point, 5 runs (12 atoms): from 13 s (75 k-points, spin-polarised) to 38 s (600 k-points) on 4 vCPUs (Intel Xeon), summing to 2.0 min.", "r²SCAN relaxation (12 atoms, 245 k-points, 6 steps): 16 s on 16 vCPUs (Intel Xeon).", "r²SCAN single point with band energies, 2 runs (12 atoms, 320 k-points): 25 s (bands at 112 k-points) and 40 s (bands at 306 k-points) on 16 vCPUs (Intel Xeon).", "r²SCAN single point with band energies, 2 runs (12 atoms, 320 k-points, bands at 38 k-points): 39 to 43 s each on 4 vCPUs (Intel Xeon).", "Together these used 36 vCPU-minutes."]}}